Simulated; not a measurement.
{"formula": "Mg2Au4Zn", "space_group": "C2/m", "property": "orbital make-up of the electronic states", "method": {"name": "r²SCAN, with Löwdin's projections of the states", "program": "our DFT code", "known_error": "In our tests on 61 crystals, our DFT code and VASP agreed within 0.05 eV on a centre and 1 point on a share nine times in ten, but another choice of orbitals often changes a share by 10 to 60% of itself, and typically moves a centre by 0.1 eV, or by 0.3 for an early metal's d and 0.7 for a metal's p."}, "notes": ["Our DFT code projects the states on free atoms' orbitals, made orthogonal by Löwdin's method, and our own script averages over energy, so counts and shares are approximate.", "A shell's centre is the mean energy of the middle 80% of its filled states, over all its element's atoms, and its marks are the means around their 10% and 90% points. Its count includes its share of the bonds, so a formally empty shell has one too.", "In our tests against measurement (in arXiv:1505.05245 and arXiv:2007.11150), r²SCAN put the d states of Zn and Cd 1.6 to 3.2 eV too high.", "Energies are from the Fermi level, and states are counted down to −12 eV, or −17 for Zn 3d. A shell may have gaps between its marks, so its centre is a mean and needn't be a level. Weight in a distant band can pull a mark far out, and the centre too.", "Densities of states are of both spins, and are converged to about 5%, except beside narrow peaks and in dips. Those at the Fermi level are averaged over about 0.1 eV, so beside a steep edge they take in its tail.", "These states are calculated without spin–orbit coupling, which would split Au 5d."], "caution": "Some of these results are doubtful; see the notes after them.", "values": {"filled_shells": {"Au 5d": {"electrons_per_atom": 9.8, "centre_eV": -4.93, "lower_mark_eV": -6.4, "upper_mark_eV": -3.6}, "Zn 3d": {"electrons_per_atom": 10.0, "centre_eV": -7.85, "lower_mark_eV": -8.0, "upper_mark_eV": -6.8}}, "states_at_the_fermi_level_per_eV_per_atom": 0.33, "mean_states_per_eV_per_atom_in_ranges_from_the_fermi_level": {"−1.5 to 0 eV": 0.25, "−0.3 to 0 eV": 0.28, "0 to 0.3 eV": 0.34, "0 to 1.5 eV": 0.28}, "shares_at_the_fermi_level_percent": {"Au 5d": 13, "the rest": 87}, "states_at_the_fermi_level_per_eV_per_atom_of_its_element": {"Au 5d": 0.071, "Zn 3d": 0.005}}, "structure": {"cell": {"a": 7.517, "b": 4.78, "c": 7.252, "beta": 97.35}, "sites": [["Mg", "4i", 0.2687, 0, 0.7235], ["Au", "4i", 0.1, 0, 0.3599], ["Au", "4i", 0.3645, 0, 0.1194], ["Zn", "2a", 0, 0, 0]], "relaxed_in": "r²SCAN", "starting_structure": "a calculated one from the Alexandria database"}, "ground_state": {"method": "r²SCAN", "program": "our DFT code", "energy_above_hull_meV_per_atom": 85, "magnetic_order": "none"}, "notes_on_the_results": {"notes": ["Within 1.5 eV of the Fermi level the density of states, per eV and atom and averaged over about 0.1 eV, is highest (0.34) at +0.10 eV. Within 1.5 eV of the Fermi level it is lowest (0.22) at −0.80 eV.", "The rest of the states lies in shells that aren't named, such as most elements' outer s, or in no orbital, as between the atoms. At the Fermi level it is so large that the named shells are a poor description. Most metals' empty p shells aren't projected on, so their neighbours' counts and shares take in part of that weight."]}, "run_times": {"this_property": ["Our DFT code, r²SCAN single point with density of states (7 atoms, 405 k-points, 2,304-point k-mesh for the density of states): 28 s on 16 vCPUs (AMD EPYC)."]}}